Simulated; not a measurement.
{"formula": "CaTa2O6", "space_group": "Pnma", "property": "the electronic and static permittivities, Born charges and optical vibrations at Γ", "method": {"name": "the dielectric response, starting from the crystal as relaxed in BLYP", "program": "our DFT code", "run_in": "BLYP", "as_run": ["Our DFT code calculated the response to a field and the vibrations at Γ by perturbation theory in BLYP, for the relaxed crystal."], "by_quantity": ["birefringence: BLYP, of the electrons alone, at long wavelengths; in size", "refractive index: BLYP, of the electrons alone, at long wavelengths"], "in_general": "Perturbation theory gives the electronic permittivity and, except in most magnets, the Born charges. Where it can't take the ground state's functional, another stands in. Harmonic vibrations give the ions' part. Against measurements, r²SCAN's electronic permittivity was typically 5% off (HSE06's 2%), at worst 31% high or 66% low, and the top frequency 3%. Across 120 crystals, r²SCAN's static permittivity was typically 4% off below 20, and 21% above. Our DFT code gives the electrons' response and force constants. A repeat uses VASP. Our own scripts take slopes where runs give only forces or Berry phases, impose symmetry and sum rules, find the modes, and apply Gonze and Lee's formulas."}, "notes": ["Our DFT code calculated the response to a field and the vibrations at Γ by perturbation theory in BLYP, for the relaxed crystal."], "values": {"electronic_permittivity": 4.84, "static_permittivity": 52.0, "refractive_index": 2.2, "birefringence": 0.213, "lowest_optical_vibration_at_Γ_in_cm⁻¹": 43, "highest_vibration_at_Γ_without_the_longitudinal_shift_in_cm⁻¹": 859, "highest_vibration_at_Γ_with_the_longitudinal_shift_in_cm⁻¹": 859}, "structure": {"cell": {"a": 11.331, "b": 7.624, "c": 5.468}, "sites": [["Ca", "4c", 0.0394, 0.25, 0.0417], ["Ta", "8d", 0.1413, 0.5057, 0.5329], ["O", "4c", 0.1435, 0.25, 0.4477], ["O", "4c", 0.3774, 0.25, 0.1564], ["O", "8d", 0.0234, 0.5395, 0.271], ["O", "8d", 0.2149, 0.0586, 0.8625]], "relaxed_in": "BLYP", "starting_structure": "a measured one from the Crystallography Open Database"}, "notes_on_the_results": {"notes": ["Electronic permittivity ε∞, with the ions held: 4.95 along a, 5.25 along b and 4.31 along c, with a mean of 4.84. Well below the gap and above the vibrations, the mean gives a refractive index of 2.200, and the birefringence is 0.213.", "Born charges in e, as means over directions: Ca +2.66 (principal values +2.31, +2.43 and +3.23), Ta +6.93 (principal values +5.29, +7.46 and +8.05), O1 −2.96 (principal values −6.10, −1.58 and −1.20), O2 −2.93 (principal values −5.73, −1.75 and −1.31), O3 −2.57 (principal values −3.80, −2.19 and −1.71), O4 −2.75 (principal values −5.37, −1.71 and −1.16).", "Static permittivity, with the ions free and the cell held: 51.9 along a, 85.9 along b and 18.3 along c, with a mean of 52.0. Of the 47.2 that the ions add to the mean, 17.9 comes from the vibration at 111 cm⁻¹ (kinetic energy 60% Ta and 33% O), 6.90 from that at 184 cm⁻¹ (69% O and 23% Ca) and 6.08 from that at 97 cm⁻¹ (61% Ta, 23% O and 16% Ca). The polar vibrations' mean frequency, weighted by what each adds and taken over inverse squares, is 134 cm⁻¹.", "Optical vibrations at Γ, without the longitudinal shift, run from 43 to 859 cm⁻¹, and number 105. The lowest one's kinetic energy is 93% Ta, and the highest one's 99% O. With the field that a long polar wave brings, the polar vibrations reach 846 cm⁻¹ at most, so the highest frequency is still the 859 of one that isn't polar."]}, "run_times": {"this_calculation": ["Our DFT code, BLYP DFPT Γ-point phonons, permittivity and Born charges with their ground state (36 atoms, 24 k-points, 128-point k-mesh for the field's response in a reduced basis): 9.2 min on 16 vCPUs (AMD EPYC)."]}}